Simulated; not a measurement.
{"formula": "HgIn2Te4", "space_group": "I-4", "property": "relaxed structure and ground state", "method": {"name": "PBE0", "program": "dft", "in_general": "The crystal is relaxed with density functional theory in a plane-wave PAW code, using PBE0, a hybrid functional with a quarter of exact exchange, with spin. DFT starts from a learned potential's guess (PET-MAD or PET-OMat) where that lies near the starting structure, and from the starting structure too where the guess goes far. A few collinear magnetic orders are tried wherever a moment survives, and the relaxation keeps the starting symmetry unless such an order lowers it. All this is at 0 K, for perfectly ordered crystals, without zero-point energy, spin–orbit coupling, a Hubbard U or long-range dispersion forces. Here r²SCAN relaxes each crystal first and searches its magnetic orders. PBE0 then relaxes it again on a coarser k-mesh, and its energy is corrected to the usual mesh by the change that r²SCAN shows between the two. In HSE06, where we tested it, that leaves an error of about 2 meV per atom in an insulator, and up to 20 in a metal. Where both functionals give a crystal no moments and a gap of over 0.15 eV, and r²SCAN shows that the coarser mesh displaces its structure, that is corrected in the same way.", "caveats": ["Spin–orbit coupling, which is left out, may narrow this gap. In our tests on 257 tellurides, pooled over methods from PBE and r²SCAN to hybrids and G₀W₀, it took 0.2 eV off the gap in the median, and up to 0.6.", "Two orderings of Hg and In have been reported. This is the one in I-4, and the one in I-42m is calculated apart."]}, "values": {"volume_Å3_per_atom": 36.11, "density_g_per_cm3": 6.18, "formation_energy_eV_per_atom": -0.438, "band_gap_eV": 1.9, "least_direct_gap_eV": 1.9, "magnetic_order": "none"}, "structure": {"cell": {"a": 6.35, "c": 12.54}, "sites": [["Hg", "2a", 0, 0, 0], ["In", "2b", 0, 0, 0.5], ["In", "2c", 0, 0.5, 0.25], ["Te", "8g", 0.2271, 0.2672, 0.6363]], "relaxed_in": "PBE0", "starting_structure": "a measured one from the Crystallography Open Database", "before_relaxation": {"space_group": "I-4", "cell": {"a": 6.186, "c": 12.37}, "sites": [["Hg", "2a", 0, 0, 0], ["In", "2b", 0, 0, 0.5], ["In", "2c", 0, 0.5, 0.25], ["Te", "8g", 0.23, 0.27, 0.635]]}}, "measured": ["Measured at an unlisted temperature: a = 6.186 Å and c = 12.370 Å (Hahn et al., Zeitschrift für anorganische und allgemeine Chemie 279, 241, 1955; COD 1537380). The relaxed volume is 6.8% larger. In the measured cell, the relaxed fractional coordinates put every atom within 0.03 Å of its measured place."], "notes_on_the_results": {"notes": ["Relaxed HgIn₂Te₄: space group I-4, 7 atoms in the primitive cell, 36.11 Å³ per atom, 6.18 g/cm³", "Neighbours: Hg has 4 Te at 2.85 Å [HgTe₄ tetrahedron]. In1 has 4 Te at 2.81 Å [InTe₄ tetrahedron, angles 105 to 112°]. In2 has 4 Te at 2.81 Å [InTe₄ tetrahedron, angles 105 to 119°]. Te has 2 In at 2.81 Å and 1 Hg at 2.85 Å.", "Formation energy: −0.438 eV per atom, from bcc Hg (space group Im-3m; PBE0 puts this form 18 meV per atom lower than α-Hg), tetragonal In (space group I4/mmm) and trigonal Te (space group P3_121).", "Magnetism: no moments.", "r²SCAN had relaxed the crystal to 36.26 Å³ per atom.", "Band gap (PBE0): 1.90 eV, direct, at Γ. Spin–orbit coupling, which is left out, may narrow this gap. In our tests on 257 tellurides, pooled over methods from PBE and r²SCAN to hybrids and G₀W₀, it took 0.2 eV off the gap in the median, and up to 0.6. On this structure r²SCAN's gap is 1.00 eV, and direct."]}, "run_times": {"this_calculation": ["r²SCAN single point, 4 runs (7 atoms): from 14 s (32 k-points) to 31 s (6×6×6 k-mesh) on 4 vCPUs, summing to 85 s.", "r²SCAN relaxation, 2 runs (7 atoms): 13 s (144 k-points, 2 steps) and 25 s (75 k-points, 6 steps) on 4 vCPUs.", "PBE0 relaxation (7 atoms, 32 k-points, 4 steps): 42 s on 16 vCPUs (AMD EPYC).", "r²SCAN single point with band energies, 2 runs (7 atoms, 36 k-points): 8 s (bands at 3 k-points) and 26 s (bands at 49 k-points) on 4 vCPUs (AMD EPYC).", "PBE0 single point with band energies (7 atoms, 75 k-points, bands at 4 k-points): 61 s on 16 vCPUs (AMD EPYC).", "Together these used 38 vCPU-minutes."]}}